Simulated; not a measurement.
{"formula": "LiPtF6", "space_group": "R-3", "property": "optical response and colour of a metal", "method": {"name": "r²SCAN", "program": "dft", "known_error": "In our tests on 21 metals, its reflectance near 633 nm missed the measured one by 4 percentage points in the median, but by 19 to 28 in copper, TiN and AuAl₂, and in an earlier test by 38 in VN."}, "notes": ["The spectrum is that of independent particles, without local fields or spin–orbit coupling. The free electrons' damping isn't calculated, but taken as 0.1 eV. The transitions between bands are smeared by 0.1 eV, and their lifetimes, which would smooth peaks and dips, are left out.", "A reflectance is a flat surface's at normal incidence, and the colour is that of its mirror reflection in daylight. They and ε are means over polarisations. The film is free-standing and has that mean ε, and the sunlight is AM1.5G. The sphere is far smaller than the wavelength, and a value for a range is a mean over photon energy.", "These are the figures of the magnetic order that is given, and can change much with that order. The plasma energy and colour can be far off if the moments are false.", "The lowest plasmon is taken as the first energy at which ε₁ rises through zero with an ε₂ under 2, or under 5 if that zero is sharp. The strongest peak of energy loss can lie far higher.", "The remaining notes are on the crystal's structure and ground state.", "The ground state's two gaps alone don't show whether spin–orbit coupling has inverted the bands.", "Without a U, r²SCAN can turn an insulating oxide or halide with moments into a metal.", "The magnetic orders were compared without spin–orbit coupling, which is strong on Pt, and can change which is lowest.", "r²SCAN can give a metal moments that are too large, or that the real one lacks, and can choose the wrong order."], "caution": "The crystal's structure or ground state is in some doubt; see the notes after the results.", "structure": {"cell": {"a": 4.962, "c": 13.533}, "sites": [["Li", "3a", 0, 0, 0], ["Pt", "3b", 0, 0, 0.5], ["F", "18f", 0.0128, 0.3665, 0.2483]], "relaxed_in": "r²SCAN", "starting_structure": "a calculated one from the Materials Project"}, "values": {"unscreened_plasma_energy_of_free_electrons_eV": 0.78, "polarisation_of_plasmon_and_onset": "along c", "lowest_plasmon_eV": 0.84, "interband_onset_eV": null, "width_of_clear_window_above_plasmon_eV": 1.23, "reflectance_percent": {"450 nm": 11, "550 nm": 17, "633 nm": 14, "650 nm": 13}, "permittivity_at_633_nm": {"ε1": 4.7, "ε2": 0.63}, "interband_ε2": {"0.5 eV": 4.1, "0.75 eV": 0.01, "1 eV": 0.0, "1.25 eV": 0.0, "1.5 eV": 0.0, "2 eV": 0.82, "3 eV": 1.1, "5 eV": 0.0}, "colour_CIELAB": {"L*": 47, "a*": -8, "b*": 13, "C*": 15}, "sunlight_absorbed_by_an_opaque_piece_percent": 86, "daylight_through_a_10_nm_film_percent": 78, "width_of_hyperbolic_range_eV": 0.08, "absorption_of_a_small_sphere_in_water_um2_per_um3": {"400 to 700 nm": 10, "700 to 1350 nm": 0.13}, "mean_interband_ε2_from_800_to_2500_nm": 0.26}, "ground_state": {"method": "r²SCAN", "program": "dft", "energy_above_hull_meV_per_atom": 0, "magnetic_order": "ferromagnetic"}, "notes_on_the_results": {"notes": ["The free electrons' plasma energy is 0.78 eV (0.7 across c and 0.9 along c). The plasmon is given for light polarised along c, where the crystal conducts best. With the transitions between bands, the lowest plasmon lies at 0.84 eV, where that polarisation's ε₁ rises through zero and ε₂, with the free electrons' part, is 0.12. By axis, the lowest plasmons are: 0.72 eV across c and 0.84 eV along c.", "Up to 8 eV, the mean ε₂ of the transitions between bands has local peaks of 3.0 at 2.4 eV, 0.64 at 3.8 eV, 4.0 at 6.0 eV and 11 at 7.5 eV. For light polarised along c, the ε₂ of the transitions between bands is already over 1 at 0.3 eV, the lowest energy that is looked at, so no onset is given. But it falls under 1 higher up. Counting only energies below 5 eV, it stays there longest from 3.33 eV, and that stretch ends at 5.52 eV. It stays under 1 from the plasmon up to 2.07 eV, which is a clear window of 1.23 eV.", "At 633 nm, depending on the polarisation, it reflects 14% across c and 12% along c, a contrast of 2 points.", "Between 0.5 and 5 eV, a small sphere of it in water absorbs with its most prominent peak at 0.64 eV, where its cross-section for each volume is 45 μm² per μm³ and ε is −3.6 + 0.57i for the polarisation that absorbs most. The sphere's plasmon needs ε₁ near −3.5 and a small ε₂.", "From 0.74 eV to 0.82 eV the crystal is hyperbolic: ε₁ is negative for one polarisation and positive for another, and in both larger in size than ε₂. The loss matters least at 0.77 eV, where ε is 0.58 + 0.12i across c and −0.83 + 0.16i along c. Its lower end is set by the positive ε₁, and just beyond it ε is 0.10 + 0.16i across c. Its upper end is set by the negative ε₁, and just beyond it ε is −0.10 + 0.13i along c.", "The remaining notes are on the crystal's structure and ground state.", "The Pt ions lie on a symmetry axis and, by a rough count from the net moment, may have their d level partly filled. Uniform strains that split it led to no clearly lower state, but no run started from a Jahn–Teller distortion that alternates from ion to ion. So r²SCAN could have missed a gap that needs such a distortion, or an order of the orbitals or charges.", "Spin–orbit coupling takes the ground state's largest spin moment from 0.37 to 0.21 μB."]}, "run_times": {"this_property": ["r²SCAN single point with independent-particle optics (8 atoms, 10×10×10 k-mesh, 37 empty bands, spin-polarised): 5.2 min on 16 vCPUs (AMD EPYC)."]}}